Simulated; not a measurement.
{"formula": "LaYSn", "space_group": "I4/mmm", "property": "orbital make-up of the electronic states", "method": {"name": "r²SCAN, with Löwdin's projections of the states", "program": "our DFT code", "known_error": "In our tests on 61 crystals, our DFT code and VASP agreed within 0.05 eV on a centre and 1 point on a share nine times in ten, but another choice of orbitals often changes a share by 10 to 60% of itself, and typically moves a centre by 0.1 eV, or by 0.3 for an early metal's d and 0.7 for a metal's p."}, "notes": ["Our DFT code projects the states on free atoms' orbitals, made orthogonal by Löwdin's method, and our own script averages over energy, so counts and shares are approximate.", "A shell's centre is the mean energy of the middle 80% of its filled states, over all its element's atoms, and its marks are the means around their 10% and 90% points. Its count includes its share of the bonds, so a formally empty shell has one too.", "Energies are from the Fermi level, and states are counted down to −12 eV, or −17 for La 5d, Y 4d, Sn 5s and Sn 5p. A shell may have gaps between its marks, so its centre is a mean and needn't be a level. Weight in a distant band can pull a mark far out, and the centre too.", "Densities of states are of both spins, and are converged to about 5%, except beside narrow peaks and in dips. Those at the Fermi level are averaged over about 0.1 eV, so beside a steep edge they take in its tail.", "The rest of the states lies in shells that aren't named, such as most elements' outer s, or in no orbital, as between the atoms. Most metals' empty p shells aren't projected on, so their neighbours' counts and shares take in part of that weight.", "The d shells of La and Y are wide enough to take in part of the neighbours' states, so their weight in the filled states and at the Fermi level can be too high.", "The f shell of La is empty in the free atom, so its count is mixed in from other states, and its weight in the filled states and at the Fermi level depends much on the projection.", "These states are calculated without spin–orbit coupling, which would split Sn 5p.", "The remaining notes are on the crystal's structure and ground state.", "r²SCAN can give a metal moments that are too large, or that the real one lacks, and can choose the wrong order."], "structure": {"cell": {"a": 4.732, "c": 17.424}, "sites": [["La", "4e", 0, 0, 0.1782], ["Y", "4c", 0, 0.5, 0], ["Sn", "4e", 0, 0, 0.3722]], "relaxed_in": "r²SCAN", "starting_structure": "a calculated one from the Alexandria database"}, "values": {"filled_shells": {"La 5d": {"electrons_per_atom": 2.1, "centre_eV": -1.4, "lower_mark_eV": -4.6, "upper_mark_eV": -0.3}, "La 4f": {"electrons_per_atom": 0.1, "centre_eV": -1.15, "lower_mark_eV": -3.2, "upper_mark_eV": -0.2}, "Y 4d": {"electrons_per_atom": 2.0, "centre_eV": -1.48, "lower_mark_eV": -4.7, "upper_mark_eV": -0.3}, "Sn 5s": {"electrons_per_atom": 1.4, "centre_eV": -7.16, "lower_mark_eV": -7.6, "upper_mark_eV": -6.1}, "Sn 5p": {"electrons_per_atom": 3.2, "centre_eV": -1.77, "lower_mark_eV": -3.0, "upper_mark_eV": -0.9}}, "states_at_the_fermi_level_per_eV_per_atom": 0.54, "mean_states_per_eV_per_atom_in_ranges_from_the_fermi_level": {"−1.5 to 0 eV": 0.92, "−0.3 to 0 eV": 0.61, "0 to 0.3 eV": 0.58, "0 to 1.5 eV": 1.06}, "shares_at_the_fermi_level_percent": {"Y 4d": 48, "La 5d": 34, "Sn 5p": 7, "La 4f": 3, "the rest": 7}, "states_at_the_fermi_level_per_eV_per_atom_of_its_element": {"La 5d": 0.56, "La 4f": 0.052, "Y 4d": 0.78, "Sn 5s": 0.005, "Sn 5p": 0.12}}, "ground_state": {"method": "r²SCAN", "program": "our DFT code", "energy_above_hull_meV_per_atom": 0, "magnetic_order": "ferromagnetic"}, "notes_on_the_results": {"notes": ["Within 1.5 eV of the Fermi level the density of states, per eV and atom and averaged over about 0.1 eV, is highest (1.99) at −1.45 eV. It stays above half of that from −1.63 to −1.12 eV, which reaches beyond those 1.5 eV. Within 1.5 eV of the Fermi level it is lowest (0.54) at the Fermi level."]}, "run_times": {"this_property": ["Our DFT code, r²SCAN single point with density of states (6 atoms, 8×8×8 k-mesh, 15×15×15 k-mesh for the density of states, spin-polarised): 51 s on 16 vCPUs (AMD EPYC)."]}}